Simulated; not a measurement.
{"formula": "ScCoH3", "space_group": "Cmcm", "property": "effective masses", "method": {"name": "r²SCAN without spin–orbit coupling or phonons, as the bare bands' conductivity masses, averaged over each edge's carriers at 300 K", "program": "The DFT code and BoltzTraP2 26.3.1", "known_error": "We have no test on magnets, whose masses depend strongly on the functional."}, "notes": ["A carrier's mass is the harmonic mean over directions.", "The distance to the next band is the least at one k-point, among the states within 0.1 eV of the edge.", "The masses are averaged over magnetic domains.", "The moments are held in their order, which a real crystal may have lost at 300 K. Another order, even of nearly the same energy, can halve or double a heavy mass.", "The remaining notes are on the crystal's structure and ground state.", "r²SCAN can choose the wrong magnetic order, or give one to a crystal that really has none."], "caution": "Some of these results are doubtful; see the notes after them.", "values": {"electron_mass_mₑ": 0.7, "electron_masses_by_direction_mₑ": {"along b": 0.54, "along a": 0.62, "along c": 1.2}, "electron_density_of_states_mass_mₑ": 1.2, "effective_density_of_conduction_states_at_300_K_per_cm3": 3.4e+19, "distance_to_the_next_conduction_band_of_its_spin_eV": 0.0, "hole_mass_mₑ": 1.9, "hole_masses_by_direction_mₑ": {"along a": 1.5, "along c": 2.1, "along b": 2.4}, "hole_density_of_states_mass_mₑ": 3.1, "effective_density_of_valence_states_at_300_K_per_cm3": 1.4e+20, "distance_to_the_next_valence_band_of_its_spin_eV": 0.09}, "structure": {"cell": {"a": 3.481, "b": 10.449, "c": 4.286}, "sites": [["Sc", "4c", 0, 0.1288, 0.25], ["Co", "4c", 0, 0.4198, 0.25], ["H", "4c", 0, 0.9237, 0.25], ["H", "8f", 0, 0.3141, 0.5041]], "relaxed_in": "r²SCAN", "starting_structure": "a calculated one, made by putting other elements into a structure from the Materials Project or the Crystallography Open Database and relaxing it with the learned potential PET-OMat"}, "ground_state": {"method": "r²SCAN", "program": "dft", "energy_above_hull_meV_per_atom": 0, "magnetic_order": "antiferromagnetic"}, "notes_on_the_results": {"notes": ["The gap of these bands, 0.19 eV, is well under HSE06's, 0.49, but HSE06 can overstate the gaps of such compounds, so either may be the nearer.", "The real crystal may be a metal, without these band edges.", "The magnetic cell is twice as large as the crystal's primitive cell. That folds the bands, so the next band can be the same one, brought from another wavevector.", "The remaining notes are on the crystal's structure and ground state.", "Calculated moments can open a gap as narrow as this crystal's in one that is really a metal, as r²SCAN's do in TaSe₂, though a real gap may also be wider."]}, "run_times": {"this_property": ["r²SCAN single point with band energies, 6 runs (20 atoms, 240 k-points, spin-polarised): from 8 s (bands at 1 k-point) to 37 s (bands at 320 k-points) on 16 vCPUs, summing to 2.1 min.", "BoltzTraP2, band interpolation and Boltzmann transport (20 atoms, 8 bands, 587 irreducible k-points): 13 s on 4 vCPUs (AMD EPYC).", "Together these used 34 vCPU-minutes."]}}